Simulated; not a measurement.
{"formula": "Rb2BaPu3O12", "space_group": "P-1", "property": "electric field gradients and quadrupole couplings", "method": {"name": "r²SCAN+U (U = 1 eV on Pu)", "program": "dft", "known_error": "In our tests on 74 crystals, none a known magnet or with a U, 83 quadrupole couplings lay typically 10% from the measured ones, but small ones can be far off, and in four salts with nearly degenerate d orbitals Fe's Mössbauer splittings were mostly 1.6 to 3 times too large."}, "notes": ["The gradients are for atoms at rest. Vzz is the tensor's principal value of largest size. A coupling is the size of eQVzz/h, for the isotope's tabulated quadrupole moment Q (Stone, IAEA, INDC(NDS)-0833, 2021). A site's number counts its element's sites in the structure's order.", "Spin–orbit coupling is left out, which can move the gradients at and beside Pu. In our tests it moved some heavy elements' by next to nothing, and Bi's in Bi₂Se₃ by over half.", "The gradients are those of the magnetic state, whose order, uneven filling of the orbitals or slight distortion can give a site a gradient or an asymmetry that the structure's symmetry forbids. Where it makes a site's atoms differ, the largest is given. An NQR line leaves out the hyperfine field of that order, which would split it.", "The remaining notes are on the crystal's structure and ground state.", "With spin–orbit coupling a gap in r²SCAN+U is usually too narrow, so it needn't be nearer the real one than the gap without.", "r²SCAN+U can choose the wrong magnetic order, or give one to a crystal that really has none.", "With a U, an order of the f orbitals can distort a crystal far more than it really does."], "caution": "Some of these results are doubtful; see the notes after them.", "structure": {"cell": {"a": 7.332, "b": 7.339, "c": 7.454, "alpha": 65.4, "beta": 65.28, "gamma": 66.92}, "sites": [["Rb", "2i", 0.3999, 0.4035, 0.3771], ["Ba", "1a", 0, 0, 0], ["Pu", "1b", 0, 0, 0.5], ["Pu", "1c", 0, 0.5, 0], ["Pu", "1d", 0.5, 0, 0], ["O", "2i", 0.1135, 0.7332, 0.7405], ["O", "2i", 0.1253, 0.1392, 0.542], ["O", "2i", 0.1272, 0.5484, 0.1333], ["O", "2i", 0.2643, 0.2715, 0.8958], ["O", "2i", 0.2724, 0.8857, 0.2476], ["O", "2i", 0.4562, 0.8806, 0.8564]], "relaxed_in": "r²SCAN+U (U = 1 eV on Pu)", "starting_structure": "a calculated one from the Alexandria database"}, "values": {"sites": {"Rb": {"Vzz_1e21_V_per_m2": 1.65, "asymmetry": 0.28, "Vzz_axis": "at 50° to its shortest bond (to O)", "isotope": "87Rb", "quadrupole_coupling_size_MHz": 5.31, "highest_NQR_line_MHz": 2.69}, "Ba": {"Vzz_1e21_V_per_m2": -4.07, "asymmetry": 0.9, "isotope": "137Ba", "quadrupole_coupling_size_MHz": 23.2, "highest_NQR_line_MHz": 13.1}, "Pu1": {"Vzz_1e21_V_per_m2": null}, "Pu2": {"Vzz_1e21_V_per_m2": null}, "Pu3": {"Vzz_1e21_V_per_m2": null}, "O1": {"Vzz_1e21_V_per_m2": 4.23, "asymmetry": 0.95, "isotope": "17O", "quadrupole_coupling_size_MHz": 2.62, "highest_NQR_line_MHz": 0.698}, "O2": {"Vzz_1e21_V_per_m2": 4.55, "asymmetry": 0.13, "isotope": "17O", "quadrupole_coupling_size_MHz": 2.82, "highest_NQR_line_MHz": 0.843}, "O3": {"Vzz_1e21_V_per_m2": 5.56, "asymmetry": 0.09, "isotope": "17O", "quadrupole_coupling_size_MHz": 3.44, "highest_NQR_line_MHz": 1.03}, "O4": {"Vzz_1e21_V_per_m2": 4.91, "asymmetry": 0.62, "isotope": "17O", "quadrupole_coupling_size_MHz": 3.04, "highest_NQR_line_MHz": 0.856}, "O5": {"Vzz_1e21_V_per_m2": 5.27, "asymmetry": 0.85, "isotope": "17O", "quadrupole_coupling_size_MHz": 3.26, "highest_NQR_line_MHz": 0.884}, "O6": {"Vzz_1e21_V_per_m2": 5.56, "asymmetry": 0.22, "isotope": "17O", "quadrupole_coupling_size_MHz": 3.44, "highest_NQR_line_MHz": 1.02}}}, "ground_state": {"method": "r²SCAN+U", "program": "dft", "energy_above_hull_meV_per_atom": 39, "magnetic_order": "ferrimagnetic", "kind_of_order_is_decided_in_this_method": false}, "notes_on_the_results": {"notes": ["In 10²¹ V/m², Vzz comes out as +118 (asymmetry 0.20) at Pu1, +114 (asymmetry 0.06) at Pu2 and +109 (asymmetry 0.16) at Pu3. That isn't given as a value, since the f shell may be partly filled, and this calculation can't be relied on for which of its orbitals are filled.", "Where the asymmetry is near 1, Vzz's sign and axis say little.", "The remaining notes are on the crystal's structure and ground state.", "The crystal's relaxation began in space group R-3m with 18 atoms in the primitive cell, and didn't keep that symmetry.", "The ground state's moments on plutonium are the spins alone, without the orbital moments that spin–orbit coupling brings. The real moments on plutonium, and their order, may be quite different, or they may vanish.", "The magnetic order is undecided, since the lowest states are too close to rank with confidence.", "The electrons with a U may settle in several states, and this is the lowest that a search found in this cell."]}, "run_times": {"this_property": ["r²SCAN+U single point with electric field gradients (18 atoms, 144 k-points, spin-polarised): 62 s on 16 vCPUs (Intel Xeon)."]}}